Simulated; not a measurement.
{"formula": "Bi2(SO4)3", "space_group": "R-3c", "property": "dielectric response", "method": {"name": "r²SCAN perturbation theory, at 0 K", "program": "dft", "known_error": "In our tests of r²SCAN on salts of Pb or Bi, without spin–orbit coupling, no electronic permittivity under 10 was compared with a measurement."}, "notes": ["The indices and the reflectance, at normal incidence, hold well below the gap and above the vibrations, and the polarisability is by Clausius and Mossotti's relation. A single permittivity is a mean over directions, and the single index and the reflectance follow from the mean electronic permittivity. The principal indices are listed lowest first, and the birefringence is their spread.", "Tensors have x along a and y in the plane of a and b, and a Born tensor is that of the atom at its site's listed position, with a row for each direction of the field. An element's sites are numbered in the structure's order.", "The listed frequencies are harmonic, at Γ and transverse, with each degenerate set given once, and a negative one is imaginary. Stability away from Γ wasn't calculated.", "The remaining notes are on the crystal's structure and ground state.", "With spin–orbit coupling a gap in r²SCAN is usually too narrow, so it needn't be nearer the real one than the gap without."], "values": {"static_permittivity": null, "electronic_permittivity": 2.83, "ionic_permittivity": null, "refractive_index": 1.68, "principal_refractive_indices": [1.661, 1.694, 1.694], "birefringence": 0.033, "reflectance_below_the_gap": 0.065, "electronic_polarisability_Å3_per_formula_unit": 26.8, "static_permittivity_tensor": null, "electronic_permittivity_tensor": [[2.87, 0, 0], [0, 2.87, 0], [0, 0, 2.76]], "born_charges_e": [{"site": "Bi", "mean": 4.89, "tensor": [[4.96, 0.19, 0], [-0.19, 4.96, 0], [0, 0, 4.75]]}, {"site": "S", "mean": 4.47, "tensor": [[4.72, 0, 0], [0, 4.74, 0.3], [0, -1.53, 3.96]]}, {"site": "O1", "mean": -1.9, "tensor": [[-1.25, 0.55, 0.68], [0.65, -2.1, -1.38], [0.49, -1.33, -2.35]]}, {"site": "O2", "mean": -1.97, "tensor": [[-1.33, 0.97, 0.28], [1.16, -3.36, -0.64], [0.71, -1.18, -1.21]]}], "infrared_active_frequencies_cm-1": [-44, -43, 41, 60, 60, 103, 107, 125, 149, 180, 211, 406, 429, 576, 576, 585, 621, 625, 1019, 1044, 1053, 1071, 1095, 1196], "permittivity_that_each_adds": null, "other_optical_frequencies_cm-1": [-45, -37, 38, 39, 49, 55, 60, 77, 78, 84, 102, 108, 139, 165, 166, 170, 198, 216, 274, 409, 410, 411, 434, 440, 442, 582, 583, 587, 588, 591, 622, 631, 1018, 1018, 1032, 1048, 1070, 1077, 1086, 1109, 1210, 1221], "highest_polar_longitudinal_frequency_cm-1": 1247}, "structure": {"cell": {"a": 9.343, "c": 23.494}, "sites": [["Bi", "12c", 0, 0, 0.1424], ["S", "18e", 0.3, 0, 0.25], ["O", "36f", -0.0016, 0.2104, 0.1982], ["O", "36f", 0.016, 0.2001, 0.9184]], "relaxed_in": "r²SCAN", "starting_structure": "a calculated one from the Alexandria database"}, "ground_state": {"method": "r²SCAN", "program": "dft", "energy_above_hull_meV_per_atom": 40, "magnetic_order": "none"}, "notes_on_the_results": {"notes": ["The static permittivity is too unsure to count as a result. A vibration at Γ is imaginary, at 45i cm⁻¹, so in r²SCAN the crystal would distort, unless zero-point motion or heat holds it. The ions' response holds only at a minimum. Moving the atoms along the vibration at 45i cm⁻¹ would lower the space group to R-3. From the electrons and the real vibrations alone, the static permittivity would be 12.3 in the plane of a and b and 11.0 along c, with a mean of 11.8. That leaves out a polar vibration that came out imaginary or at zero, so a real crystal's value may be far higher for a field along that vibration's dipole.", "The lowest optical vibration's kinetic energy is 99% O, and the highest one's 58% O and 42% S.", "By site, the lowest vibration's kinetic energy is 75% O2 and 24% O1.", "The structure's symmetry forbids piezoelectricity.", "The remaining notes are on the crystal's structure and ground state.", "The crystal lies 40 meV per atom above another structure of this formula, one from the Materials Project in space group C2/c.", "Without spin–orbit coupling, a wide gap in r²SCAN of an oxide of Bi is typically within about 10% of the measured edge of absorption."]}, "run_times": {"this_property": ["r²SCAN DFPT Γ-point phonons, permittivity and Born charges with their ground state (34 atoms, 16 k-points, further k-points of its own for the field's response): 65 s on 16 vCPUs (AMD EPYC)."]}}